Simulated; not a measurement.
{"formula": "AgIO3", "space_group": "Pbca", "property": "relaxed structure and ground state", "method": {"name": "vdW-DF3-opt2", "program": "VASP 6.6.1", "in_general": "The crystal is relaxed with density functional theory in VASP, a plane-wave PAW code, using vdW-DF3-opt2, a nonlocal van der Waals functional, with spin. DFT starts from a learned potential's guess (PET-MAD or PET-OMat) where that lies near the starting structure, and from the starting structure too where the guess goes far. A few collinear magnetic orders are tried wherever a moment survives, and the relaxation keeps the starting symmetry unless such an order lowers it. All this is at 0 K, for perfectly ordered crystals, without zero-point energy, spin–orbit coupling or a Hubbard U. VASP gives the energies, forces and stresses, and our own optimiser moves the atoms and the cell, with the stress corrected for the finite cutoff."}, "values": {"volume_Å3_per_atom": 15.17, "density_g_per_cm3": 6.19, "formation_energy_eV_per_atom": -0.393, "band_gap_eV": 2.18, "least_direct_gap_eV": 2.2, "magnetic_order": "none"}, "structure": {"cell": {"a": 5.453, "b": 7.367, "c": 15.109}, "sites": [["Ag", "8c", 0.2358, 0.1488, 0.2093], ["I", "8c", 0.2218, 0.6008, 0.9205], ["O", "8c", 0.0131, 0.7004, 0.4165], ["O", "8c", 0.0201, 0.5761, 0.0868], ["O", "8c", 0.1808, 0.102, 0.8033]], "relaxed_in": "vdW-DF3-opt2", "starting_structure": "a calculated one from the Materials Project", "before_relaxation": {"space_group": "Pca2_1", "cell": {"a": 15.531, "b": 7.364, "c": 5.798}, "sites": [["Ag", "4a", 0.2039, 0.096, 0], ["Ag", "4a", 0.2084, 0.6339, 0.0308], ["I", "4a", 0.0837, 0.8596, 0.5249], ["I", "4a", 0.0894, 0.3648, 0.4359], ["O", "4a", 0.0824, 0.1827, 0.216], ["O", "4a", 0.0825, 0.5629, 0.2411], ["O", "4a", 0.0895, 0.0592, 0.7165], ["O", "4a", 0.0985, 0.6749, 0.7354], ["O", "4a", 0.1958, 0.867, 0.4099], ["O", "4a", 0.2065, 0.3626, 0.4809]]}}, "notes_on_the_results": {"notes": ["Relaxed AgIO₃: space group Pbca, 40 atoms in the primitive cell, 15.17 Å³ per atom, 6.19 g/cm³", "The crystal began in space group Pca2_1 with 40 atoms in the primitive cell, and ended within 0.03 Å of this higher symmetry.", "Neighbours: Ag has 5 O (2 at 2.34, 2 at 2.37 and 1 at 2.93 Å) and 2 Ag at 2.99 Å [1 more O at 3.05 Å]. I has 3 O (1 at 1.85 and 2 at 1.86 Å) [IO₃ trigonal pyramid]. O1 has 1 I at 1.86 Å and 1 Ag at 2.37 Å (I–O–Ag 120°). O2 has 1 I at 1.86 Å and 1 Ag at 2.34 Å (I–O–Ag 128°). O3 has 1 I at 1.85 Å and 3 Ag (1 at 2.34, 1 at 2.37 and 1 at 2.93 Å).", "The strongest bonds, judged by their lengths, form layers, and the shortest contact between those is I–O at 2.75 Å.", "DFT ends in this structure both from the starting structure and from a learned potential's guess.", "Formation energy: −0.393 eV per atom, from fcc Ag (space group Fm-3m), solid I₂ (space group Cmce) and O₂ molecules.", "Magnetism: no moments survive from a start with parallel spins.", "Band gap (vdW-DF3-opt2): 2.18 eV, indirect, from a point near k = (0, 0.25, 0) to Γ. At their nearest, the two edges' k-points lie 0.21 Å⁻¹ apart. The least direct gap is 2.20 eV, at Γ. Here k is in the reciprocal axes of the conventional cell."]}, "run_times": {"this_calculation": ["The learned potential PET-MAD, first guess at the structure, which DFT may not use (40 atoms): 17 s on 4 vCPUs (AMD EPYC).", "VASP, vdW-DF3-opt2 single point, 2 runs (40 atoms, 8 k-points, spin-polarised, light settings): 3.5 to 22 min each on 32 vCPUs (AMD EPYC).", "The learned potential PET-OMat, finite-difference Hessian to precondition DFT's relaxation, 5 runs (40 atoms): 12 to 17 s each on 4 vCPUs (AMD EPYC), summing to 69 s.", "VASP, vdW-DF3-opt2 relaxation, 5 runs (40 atoms): from 6.8 min (8 k-points, 3 steps) to 22 min (9 k-points, 10 steps) on 32 vCPUs (AMD EPYC), summing to 75 min.", "VASP, vdW-DF3-opt2 single point with band energies (40 atoms, 18 k-points, bands at 47 k-points): 22 min on 32 vCPUs (AMD EPYC).", "Together these used 66 vCPU-hours."]}}